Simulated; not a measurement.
{"formula": "PdAgZnGa", "space_group": "F-43m", "property": "orbital make-up of the electronic states", "method": {"name": "r²SCAN, with Löwdin's projections of the states", "program": "our DFT code", "known_error": "In our tests on 61 crystals, our DFT code and VASP agreed within 0.05 eV on a centre and 1 point on a share nine times in ten, but another choice of orbitals often changes a share by 10 to 60% of itself, and typically moves a centre by 0.1 eV, or by 0.3 for an early metal's d and 0.7 for a metal's p."}, "notes": ["Our DFT code projects the states on free atoms' orbitals, made orthogonal by Löwdin's method, and our own script averages over energy, so counts and shares are approximate.", "A shell's centre is the mean energy of the middle 80% of its filled states, over all its element's atoms, and its marks are the means around their 10% and 90% points. Its count includes its share of the bonds, so a formally empty shell has one too.", "In our tests against measurement (in arXiv:1505.05245 and arXiv:2007.11150), r²SCAN put the d states of Zn and Cd 1.6 to 3.2 eV too high.", "Energies are from the Fermi level, and states are counted down to −12 eV, or −17 for Zn 3d, Ga 4s and Ga 4p. A shell may have gaps between its marks, so its centre is a mean and needn't be a level. Weight in a distant band can pull a mark far out, and the centre too.", "Densities of states are of both spins, and are converged to about 5%, except beside narrow peaks and in dips. Those at the Fermi level are averaged over about 0.1 eV, so beside a steep edge they take in its tail.", "The rest of the states lies in shells that aren't named, such as most elements' outer s, or in no orbital, as between the atoms. Most metals' empty p shells aren't projected on, so their neighbours' counts and shares take in part of that weight."], "values": {"filled_shells": {"Pd 4d": {"electrons_per_atom": 9.4, "centre_eV": -3.43, "lower_mark_eV": -5.4, "upper_mark_eV": -2.0}, "Ag 4d": {"electrons_per_atom": 9.8, "centre_eV": -5.74, "lower_mark_eV": -7.1, "upper_mark_eV": -4.1}, "Zn 3d": {"electrons_per_atom": 10.0, "centre_eV": -7.87, "lower_mark_eV": -8.1, "upper_mark_eV": -7.0}, "Ga 4s": {"electrons_per_atom": 1.3, "centre_eV": -7.24, "lower_mark_eV": -9.5, "upper_mark_eV": -1.8}, "Ga 4p": {"electrons_per_atom": 2.8, "centre_eV": -3.7, "lower_mark_eV": -7.5, "upper_mark_eV": -0.6}}, "states_at_the_fermi_level_per_eV_per_atom": 0.28, "mean_states_per_eV_per_atom_in_ranges_from_the_fermi_level": {"−1.5 to 0 eV": 0.35, "−0.3 to 0 eV": 0.29, "0 to 0.3 eV": 0.27, "0 to 1.5 eV": 0.23}, "shares_at_the_fermi_level_percent": {"Ga 4p": 40, "Pd 4d": 19, "Ga 4s": 9, "Ag 4d": 5, "Zn 3d": 1, "the rest": 27}, "states_at_the_fermi_level_per_eV_per_atom_of_its_element": {"Pd 4d": 0.21, "Ag 4d": 0.056, "Zn 3d": 0.007, "Ga 4s": 0.099, "Ga 4p": 0.44}}, "structure": {"cell": {"a": 6.211}, "sites": [["Pd", "4a", 0, 0, 0], ["Ag", "4b", 0.5, 0.5, 0.5], ["Zn", "4c", 0.25, 0.25, 0.25], ["Ga", "4d", 0.75, 0.75, 0.75]], "relaxed_in": "r²SCAN", "starting_structure": "a calculated one from the Alexandria database"}, "ground_state": {"method": "r²SCAN", "program": "our DFT code", "energy_above_hull_meV_per_atom": 77, "magnetic_order": "none"}, "notes_on_the_results": {"notes": ["Within 1.5 eV of the Fermi level the density of states, per eV and atom and averaged over about 0.1 eV, is highest (0.45) at −1.40 eV. It stays above half of that from −1.98 to +0.72 eV, which reaches beyond those 1.5 eV. Within 1.5 eV of the Fermi level it is lowest (0.18) at +1.35 eV."]}, "run_times": {"this_property": ["Our DFT code, r²SCAN single point with density of states (4 atoms, 10×10×10 k-mesh, 18×18×18 k-mesh for the density of states): 18 s on 4 vCPUs (AMD EPYC)."]}}